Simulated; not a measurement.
{"formula": "CsNaSnBr6", "space_group": "P312", "property": "Bader charges", "method": {"name": "r²SCAN+rVV10, with Bader's analysis of the density", "program": "our DFT code", "known_error": "In our tests on over 100 crystals, our DFT code's and VASP's mean charges of an element differed by 0.01 e in the median, and by about 0.3 e at most, in perchlorates, where our DFT code's match a calculation with all the electrons."}, "notes": ["A Bader charge is not an oxidation state: in a salt it's usually smaller, and in an alloy it also counts how the atoms share the space.", "Our own script averages the atoms' charges, and gives any maximum of the density on a bond between two like atoms of a non-metal or metalloid to those atoms.", "The values leave out spin–orbit coupling.", "The remaining notes are on the crystal's structure and ground state.", "The gap of a halide in r²SCAN+rVV10 is typically 25 to 35% too narrow, by our tests."], "values": {"mean_charges_e": {"Cs": 0.88, "Na": 0.87, "Sn": 1.82, "Br": -0.6}, "mean_basin_volumes_Å3": {"Cs": 39.8, "Na": 9.3, "Sn": 14.6, "Br": 41.4}}, "structure": {"cell": {"a": 7.201, "c": 7.885}, "sites": [["Cs", "1a", 0, 0, 0], ["Na", "1d", "1/3", "2/3", 0.5], ["Sn", "1f", "2/3", "1/3", 0.5], ["Br", "6l", 0.378, 0.03, 0.694]], "relaxed_in": "r²SCAN+rVV10", "starting_structure": "a calculated one from the Alexandria database"}, "ground_state": {"method": "r²SCAN+rVV10", "program": "our DFT code", "energy_above_hull_meV_per_atom": 78, "magnetic_order": "none"}, "notes_on_the_results": {"notes": ["The basins leave out 12% of the cell, where the density is under 0.001 electrons per bohr³."]}, "run_times": {"this_property": ["Our DFT code, r²SCAN+rVV10 single point with Bader charges (9 atoms, 5×5×5 k-mesh): 34 s on 4 vCPUs (Intel Xeon)."]}}